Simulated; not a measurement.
{"formula": "Ba10Al3Ge7", "space_group": "P6_3/mcm", "property": "magnetic ground state among collinear orders", "method": {"name": "r²SCAN", "program": "dft", "known_error": "On metals with no moment on V to Ni or in an f shell in our tests, it told rightly whether a magnet has a net moment or is an antiferromagnet in 4 of 7, gave moments to 7 of 18 that have no magnetic order, and made weak magnets' moments several times too large. Its competing phases and elements may have used one too. Put on one zero, their energies agreed within 0.13 meV per atom in nine of ten, but about one magnetic run in fifty ended in another state."}, "notes": ["The polarisation is averaged over about 0.1 eV."], "caution": "Some of these results are doubtful; see the notes after them.", "structure": {"cell": {"a": 9.805, "c": 16.578}, "sites": [["Ba", "4c", "1/3", "2/3", 0.25], ["Ba", "4d", "1/3", "2/3", 0], ["Ba", "12k", 0.259, 0, 0.1005], ["Al", "6g", 0.7309, 0, 0.25], ["Ge", "2a", 0, 0, 0.25], ["Ge", "12k", 0.3924, 0, 0.6182]], "relaxed_in": "r²SCAN", "starting_structure": "a measured one from the Crystallography Open Database"}, "values": {"magnetic_order": "ferromagnetic", "kind_of_order_is_decided_in_this_method": false, "net_moment_μB_per_formula_unit": 0.79, "magnetisation_T": 0.013, "spin_polarisation_at_fermi_level_percent": 40, "list_of_orders": [{"order": "parallel spins", "energy_meV_per_magnetic_atom": 0}, {"order": "no moments", "energy_meV_per_magnetic_atom": 15.6}]}, "ground_state": {"method": "r²SCAN", "program": "dft", "energy_above_hull_meV_per_atom": 0}, "notes_on_the_results": {"notes": ["By their coarse meshes of k-points, the list's energies can be several meV off.", "The magnetic order is undecided, since a rougher run with opposed spins, which are slight within the atomic spheres, ended near or below parallel spins and wasn't followed up. The values are for the lowest of the other states. The moment lies between the atoms. DFT often gives a metal weak moments that the real one lacks, so this one's may not be real.", "No state is clearly lower than this one, of those found from nine collinear starts. The list's distances and energies, per magnetic atom, are from rougher runs with fewer k-points, on the structure relaxed from parallel spins. With the two compared states relaxed and with the full k-points, the best other state lies 11.7 meV per magnetic atom higher. Most of the moment lies outside the spheres of the atoms that count as magnetic, so these energies aren't couplings between those atoms' spins. One rougher run, whose opposed spins are slight within the atomic spheres, ended 0.3 meV per magnetic atom above parallel spins, and isn't counted among the other states. So their lead may be smaller. The atoms that count as magnetic here are 3/5 of the Ba."]}}